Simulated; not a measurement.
{"step": "AlH(CH3)2* → AlH(CH3)* + CH3*", "covered_by": "CH3*, 6 in the cell, or 6.6 a nm²", "face": "CoAl(110)", "about": "Part of a network of reactions for the thermal atomic layer deposition of CoAl on itself. The slab was cut from the crystal at rev-vdW-DF2's lattice (a = 2.839 Å), and is 6.2 Å thick, with its lowest 50% of atoms held and Al and Co outermost. It's the face that NiAl and RhAl have lowest in rev-vdW-DF2, and its surface energy is 5% above that of CoAl's own lowest, (210), at the middle of the film's range of chemical potentials. In rev-vdW-DF2's tests of this slab with Cl, CO and an adatom, a finer k-mesh than the energies' moved an energy of adsorption by up to 0.02 eV (0.8%), a wider cell (where the site was the same) by 0.006 eV (0.3%), and more held layers by 0.04 eV (1.9%), where the percentages are of those energies' mean size. The clean slab has no moment in rev-vdW-DF2, but r²SCAN+rVV10 has a magnetic state that is 41 meV an atom lower, which isn't used.", "method": "Plane-wave PAW DFT in our DFT code. rev-vdW-DF2 made the structures and vibrations, from starts that learned potentials proposed, and r²SCAN+rVV10, optB88-vdW and RPBE are single points on those structures. optB88-vdW is close kin to rev-vdW-DF2, so their agreement shows little. RPBE has no dispersion, so it binds large fragments too weakly, to the slab and to each other. A star marks what is adsorbed. Energies are electronic, with no zero-point energy unless they say so. PET-MAD ran with D3 dispersion. The slab is Al32Co32, with its lowest 32 atoms held, in a cell of 0.91 nm² by 25 Å, with a dipole correction. Its k-mesh is 2×2 shifted for structures and 3×3 shifted for energies, which are extrapolated from a Gaussian smearing of 0.2 eV. Each energy had a search for lower electronic states. rev-vdW-DF2's also tested for a magnet, and the other methods have spin only where it found one. In a bond or a structure the slab's atoms are marked (s) and the layer's (l), and z is from the slab's highest atom under the layer alone. Atoms count as bonded within 1.22 times the sum of their covalent radii plus 0.1 Å, and hollows of different stacking aren't told apart. Wavenumbers are with the slab held still, so by the reduced mass the stretch of a bond to one of its atoms is too low, by up to about half where that atom is much the lighter. The layer is held still too, so the stretch of a heavy atom's bond to one of its light atoms can be several times too low. The layer's copies are spectators, and whatever the equation names is added to them. Every structure has that same count, which stay whole on the slab but are arranged anew, and its energy is taken against the layer alone, as its own search arranged it, which needn't be the lowest way. What is added can squeeze the spectators into the rest of a small cell, which can cost more than on a wide face at this coverage. Only a metal atom that is added, bare or in a complex, may bond to spectators, and not if one of its ligands is their like. Any other bond to one counts as another species, and so as another step. Whether such a layer would form, or last at a process's temperature, isn't tested here. Each reactant and product is at its lowest found, in a cell of its own with the whole layer. But AlH(CH3)2* was sought by landing the free molecule, so a lower form may lie behind a barrier. A path may pass through such a form, and the values still count from the given one.", "the_layer_alone_in_rev-vdW-DF2": {"copies_by_their_bonds": {"C to 1 Al and 1 Co": 2, "C to 1 Co": 2, "C to 1 Al and 2 Co": 2}}, "search": "The learned potential PET-MAD began 18 scans and 40 guesses with the bonds half made, tried tops in 64 further arrangements of the spectators, and refined the lowest. DFT tried 3 of its lowest paths, and a lower one may exist. Moves between sites, of the spectators too, are taken to be faster than the step.", "known_errors": ["Against 15 barriers of small molecules on Ru, Rh, Ir and NiAl, derived from measurements (three are those of functionals that match molecular beams, one of them RPBE), the mean absolute error was 0.41 eV (46% of the mean size) in rev-vdW-DF2, 0.50 (55%) in r²SCAN+rVV10, 0.35 (39%) in optB88-vdW and 0.16 (18%) in RPBE. On average rev-vdW-DF2 put the 7 from the gas 0.56 eV (77%) too low, the 5 splittings on the surface 0.29 eV (31%) too low and the 3 recombinations 0.28 eV (22%) too high. In rev-vdW-DF2, 29 differences between them of over 0.2 eV (0.87 on average) were 58% off, and 86% had the right sign. So rev-vdW-DF2 missed our pass mark (0.2 eV and 25%, with differences under 50% off and 85% right in sign). RPBE met it. Trends between faces are barely tested. No measured case had a halogen, a precursor or a large ligand, or was on Mo or a silicide.", "In all 26 whole reactions that were checked against tabulated enthalpies (of metal halides, carbonyls and RuO₄), all four methods put the way from the gaseous precursor to the film too far uphill, by a mean 1.6 to 1.9 eV a molecule (47% to 57% of the mean size). Their spread doesn't show this error, and how it's shared among the steps is unknown.", "That check is of clean faces. Among spectators only two values were checked, water's binding among O on Ru and CO's barrier to burning among O on Rh (with 0.44 of a layer, against the measured 0.5), and the mean absolute error was 0.18 eV (20% of the mean size) in rev-vdW-DF2, 0.33 (37%) in r²SCAN+rVV10, 0.18 (21%) in optB88-vdW and 0.27 (30%) in RPBE. These are too few for a pass.", "A lower arrangement may exist. A fragment that is no step's reactant has seldom had such a start.", "Of 161 random states and tops on covered faces, a search twice as long from another seed found one lower by over 0.1 eV for 29 (18%), by 1.12 eV at most, and only a higher one for 25. It found one for 1 of the 2 that had none.", "In 14 random cases with no spin in the narrower cells, VASP's r²SCAN+rVV10 gave the saddles' heights over their two ends within 0.008 eV of this program's on average (1.0% of their mean size), and 0.04 eV at worst."], "outcome": "The top is a saddle that was converged on DFT's forces, with a negative curvature along its mode. DFT relaxations from its two sides gave the structures before and after it. Those could stop at 0.05 eV/Å, so either may be a shelf and no true minimum.", "top_above_the_reactants_eV": {"covered": {"rev-vdW-DF2": 1.16, "r²SCAN+rVV10": 1.12, "optB88-vdW": 1.22, "RPBE": 1.19, "range": "0.10 eV, 9% of their mean size (0.10 eV without RPBE)"}}, "top_above_the_free_molecule_eV": {"covered": {"rev-vdW-DF2": -0.59, "r²SCAN+rVV10": -1.02, "optB88-vdW": -0.49, "RPBE": 0.79, "range": "1.81 eV, 251% of their mean size (0.53 eV without RPBE)", "signs": "differ, but only by RPBE's"}}, "top_above_the_products_eV": {"covered": {"rev-vdW-DF2": 0.99, "r²SCAN+rVV10": 0.82, "optB88-vdW": 0.95, "RPBE": 0.97, "range": "0.17 eV, 18% of their mean size (0.17 eV without RPBE)"}}, "reaction_energy_eV": {"covered": {"rev-vdW-DF2": 0.17, "r²SCAN+rVV10": 0.29, "optB88-vdW": 0.27, "RPBE": 0.21, "range": "0.12 eV, 51% of their mean size (0.12 eV without RPBE)", "signs": "agree"}, "clean": {"rev-vdW-DF2": -0.62, "r²SCAN+rVV10": -0.85, "optB88-vdW": -0.47, "RPBE": -0.44}}, "entrance": {"about": "A rough estimate of what it costs to get through the layer. PET-MAD pressed the molecule through the layer onto the slab and lifted it off in several ways, and DFT relaxed only the highest point of the lowest one or two, with the height of its centre held and springs that keep its bonds from stretching far, which can raise it. A point whose layer then moved by over 0.8 Å is passed over, so the easiest way in may be lower. It lay 3.7 Å from the slab. That is no saddle, it includes any rearranging of the layer, and the factor has no entropy. The layer moved by up to 0.6 Å in that relaxation, so a point further in may lie higher.", "above_the_free_molecule_eV": {"r²SCAN+rVV10": 0.25, "optB88-vdW": 0.23, "RPBE": 0.84, "signs": "agree"}, "°C": [200, 300, 400], "log10_Boltzmann_factor": {"rev-vdW-DF2": [-3.3, -2.8, -2.3], "r²SCAN+rVV10": [-2.7, -2.2, -1.9], "optB88-vdW": [-2.4, -2.0, -1.7], "RPBE": [-9.0, -7.4, -6.3], "range": [6.6, 5.4, 4.6], "range_without_RPBE": [0.9, 0.8, 0.6]}}, "rates": {"about": "By transition-state theory, at kT/h over the highest in free energy of the top and the two sides, with no tunnelling, diffusion or count of equivalent paths. Where two fragments meet, a constant is per site, and is to be multiplied by both coverages. The adsorbate's atoms vibrate harmonically on a rigid slab, with imaginary modes and those under 50 cm⁻¹ raised to that, which understates the entropy of what is loosely bound. They leave out the layer's own vibrations and the entropy of its arrangements.", "°C": [200, 300, 400], "forward": {"rev-vdW-DF2_zero_point_change_to_the_top_eV": 0.01, "rev-vdW-DF2_prefactor_over_the_top_at_300_°C_per_s": "1.2e+12", "log10_rate_constant_per_s": {"rev-vdW-DF2": [-0.4, 1.8, 3.3], "r²SCAN+rVV10": [0.1, 2.2, 3.7], "optB88-vdW": [-1.0, 1.2, 2.9], "RPBE": [-0.7, 1.5, 3.1], "range": [1.1, 1.0, 0.8], "range_without_RPBE": [1.1, 1.0, 0.8]}}, "backward": {"rev-vdW-DF2_zero_point_change_to_the_top_eV": 0.0, "rev-vdW-DF2_prefactor_over_the_top_at_300_°C_per_s": "2.4e+12", "log10_rate_constant_per_s": {"rev-vdW-DF2": [1.8, 3.7, 5.0], "r²SCAN+rVV10": [3.6, 5.2, 6.3], "optB88-vdW": [2.2, 4.0, 5.3], "RPBE": [2.0, 3.8, 5.1], "range": [1.8, 1.5, 1.3], "range_without_RPBE": [1.8, 1.5, 1.3]}}, "from_the_gas": {"about": "Of an ideal gas that is trapped at every collision, and then either leaves or takes this step, on 15 sites a nm². It assumes a free way to where the path begins, which may be a ready hole in the layer, so the real chance may be orders of magnitude lower, as by the entrance's factor.", "collisions_per_site_and_s_at_10_Pa": [11000.0, 9600.0, 8900.0], "log10_chance_per_collision_if_the_way_in_is_free": {"rev-vdW-DF2": [-0.6, -1.3, -1.9], "r²SCAN+rVV10": [0.0, 0.0, 0.0], "optB88-vdW": [-1.5, -2.2, -2.7], "RPBE": [-15.1, -13.5, -12.3], "range": [15.1, 13.5, 12.3], "range_without_RPBE": [1.5, 2.2, 2.7]}}}, "in_rev-vdW-DF2": {"apart": {"AlH(CH3)2*": "Al to 2 Al and 2 Co; H to 1 Co", "AlH(CH3)*": "Al to 2 Al and 2 Co; H to 1 Co", "CH3*": "C to 1 Co"}, "along_the_path": {"before": {"eV_against_the_top_on_the_structures_mesh": -1.16, "parting_Al1–C6_Å": 2.0, "bonded": "Al to 2 Al and 2 Co; H to 1 Co"}, "top": {"eV_against_the_top_on_the_structures_mesh": 0.0, "parting_Al1–C6_Å": 2.91, "bonded": "Al to 2 Al and 2 Co; C to 1 Al; H to 1 Co"}, "after": {"eV_against_the_top_on_the_structures_mesh": -0.08, "parting_Al1–C6_Å": 3.2, "bonded": "Al to 2 Al and 2 Co; C to 1 Al and 1 Co; H to 1 Co"}}, "at_the_top": {"bonds_to_the_slab_Å": {"Al1–Co(s)": [2.33, 2.36], "Al1–Al(s)": [2.69, 2.87], "C6–Al(s)": [2.14], "H10–Co(s)": [1.55]}, "own_bonds_Å": {"Al1–C2": 1.96, "Al1–H10": 1.87}, "bader_charge_e": -0.01, "bader_charges_e": {"Al1": 1.78, "C2": -0.72, "C6": -0.61}, "work_function_eV": {"the_layer_alone": 4.19, "with_it": 3.95}, "moment_of_the_cell_μB": 0.12, "wavenumbers_cm-1": "18 65 96 108 176 213 237 259 341 360 394 503 624 627 646 648 908 1124 1179 1391 1398 1400 1428 1727 2856 2925 2985 2994 3011 3124", "to_the_nearest_spectators_Å": ["H7–H(l) 1.93", "H10–H(l) 2.17", "H7–C(l) 2.30"], "structure_Å": "Al1 0.00 0.00 1.82; C2 0.34 -0.10 3.74; H3 -0.41 -0.72 4.25; H4 1.33 -0.56 3.93; H5 0.35 0.89 4.23; C6 -2.11 1.99 2.03; H7 -2.95 2.56 2.41; H8 -2.28 0.97 2.41; H9 -1.20 2.39 2.51; H10 -1.45 -1.11 1.45; Al(s) -1.81 1.32 0.02; Al(s) 1.55 -1.08 -0.09; Co(s) 0.75 1.32 0.00; Co(s) -0.98 -1.04 -0.02; H(l) -4.46 1.37 2.24; H(l) -2.04 -2.96 2.43; C(l) -3.10 4.79 1.83"}}, "notes": ["On the clean face's lowest proposed path DFT found no saddle, as it only falls towards the products, so there is no top to compare."], "doubts": ["Some of these results are doubtful; see the notes after them."], "notes_on_the_results": {"doubts": ["In rev-vdW-DF2 1 of 3 starts of AlH(CH3)2* on the clean face didn't stay as they were. The lowest of those became Al(CH3)* + CH3* + H*, 0.41 eV below the given state, which may be short-lived.", "On PET-MAD 37 of 112 starts of AlH(CH3)2* on the clean face broke up, so it may split as it lands. Its state is only the lowest that stayed whole.", "On a rigid slab the saddle has no imaginary mode, so its lowest one is left out of the rates.", "The top has a moment, but r²SCAN+rVV10 would make the whole slab a magnet. So that method ran without spin, and its energy includes rev-vdW-DF2's change with spin, of -0.01 eV."]}, "run_times": ["a search for a fragment's layers with the learned potential PET-MAD (116 atoms): 4,839 s on 16 vCPUs (AMD EPYC).", "anneals by molecular dynamics, and relaxations with a learned potential, and not DFT (88 atoms): 26 s on one shared H100.", "relaxations with a learned potential, and not DFT (88 atoms): 2 s on one shared H100.", "rev-vdW-DF2 relaxation of a slab in our DFT code, 5 runs (88 atoms): 83 to 245 s each on 16 vCPUs (AMD EPYC, Intel Xeon).", "rev-vdW-DF2 single point on a slab in our DFT code, with a search for lower electronic states, 5 runs (88 to 98 atoms): 49 to 1,759 s each on 16 vCPUs (AMD EPYC, Intel Xeon).", "a search for a fragment's poses with the learned potential PET-MAD (74 atoms): 850 s on 16 vCPUs (AMD EPYC).", "a search for a step's saddles with the learned potential PET-MAD, 2 runs (74 to 98 atoms): 944 to 1,304 s each on 16 vCPUs (AMD EPYC).", "a search for a fragment's poses among spectators with the learned potential PET-MAD (98 atoms): 1,002 s on 16 vCPUs (AMD EPYC).", "rev-vdW-DF2 search for a saddle and its ends in our DFT code, with the learned potential PET-MAD choosing the steps (98 atoms): 1,491 s on 16 vCPUs (Intel Xeon).", "r²SCAN+rVV10 single point on a slab in our DFT code, with a search for lower electronic states, 2 runs (88 to 98 atoms): 106 to 295 s each on 16 vCPUs (AMD EPYC, Intel Xeon).", "optB88-vdW single point on a slab in our DFT code, with a search for lower electronic states, 2 runs (88 to 98 atoms): 40 to 520 s each on 16 vCPUs (AMD EPYC, Intel Xeon).", "RPBE single point on a slab in our DFT code, with a search for lower electronic states, 2 runs (88 to 98 atoms): 24 to 207 s each on 16 vCPUs (AMD EPYC).", "rev-vdW-DF2 force constants of an adsorbate by finite differences in our DFT code, 2 runs (98 atoms): 393 to 400 s each on 16 vCPUs (AMD EPYC, Intel Xeon)."]}